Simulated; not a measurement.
{"formula": "NiAsF", "space_group": "P2_1", "property": "orbital make-up of the electronic states", "method": {"name": "r²SCAN, with Löwdin's projections of the states", "program": "our DFT code", "known_error": "In our tests on 61 crystals, our DFT code and VASP agreed within 0.05 eV on a centre and 1 point on a share nine times in ten, but another choice of orbitals often changes a share by 10 to 60% of itself, and typically moves a centre by 0.1 eV, or by 0.3 for an early metal's d and 0.7 for a metal's p."}, "notes": ["Our DFT code projects the states on free atoms' orbitals, made orthogonal by Löwdin's method, and our own script averages over energy, so counts and shares are approximate.", "A shell's centre is the mean energy of the middle 80% of its filled states, over all its element's atoms, and its marks are the means around their 10% and 90% points. Its count includes its share of the bonds, so a formally empty shell has one too.", "What a shell has below the lowest energy that is counted, as in the 2s bands of N, O and F, is left out, so its count can be short.", "Energies are from the valence-band top, and states are counted down to −12 eV, or −17 for As 4s. A shell may have gaps between its marks, so its centre is a mean and needn't be a level. Weight in a distant band can pull a mark far out, and the centre too.", "The shares of the highest filled and the lowest empty state are means over any states that are degenerate with them. Those within 0.3 eV can differ, since a flatter band nearby can outweigh that state.", "The rest of the states lies in shells that aren't named, such as most elements' outer s, or in no orbital, as between the atoms. Most metals' empty p shells aren't projected on, so their neighbours' counts and shares take in part of that weight.", "The remaining notes are on the crystal's structure and ground state.", "r²SCAN can choose the wrong magnetic order, or give one to a crystal that really has none."], "caution": "The crystal's structure or ground state is in some doubt; see the notes after the results.", "values": {"filled_shells": {"Ni 3d": {"electrons_per_atom": 8.5, "centre_eV": -2.13, "lower_mark_eV": -4.6, "upper_mark_eV": -1.0}, "As 4s": {"electrons_per_atom": 1.7, "centre_eV": -10.94, "lower_mark_eV": -13.6, "upper_mark_eV": -4.9}, "As 4p": {"electrons_per_atom": 3.3, "centre_eV": -3.36, "lower_mark_eV": -7.1, "upper_mark_eV": -0.7}, "F 2p": {"electrons_per_atom": 5.7, "centre_eV": -5.55, "lower_mark_eV": -6.8, "upper_mark_eV": -3.0}}, "shares_within_0.3_eV_of_the_valence_band_top_percent": {"Ni 3d": 47, "As 4p": 40, "F 2p": 5, "As 4s": 5, "the rest": 3}, "shares_within_0.3_eV_of_the_conduction_band_bottom_percent": {"Ni 3d": 50, "As 4p": 35, "As 4s": 6, "F 2p": 3, "the rest": 6}, "shares_of_the_highest_filled_state_percent": {"As 4p": 53, "Ni 3d": 36, "F 2p": 6, "As 4s": 3, "the rest": 2}, "shares_of_the_lowest_empty_state_percent": {"Ni 3d": 57, "As 4p": 31, "F 2p": 3, "As 4s": 3, "the rest": 7}}, "structure": {"cell": {"a": 3.45, "b": 4.258, "c": 5.875, "beta": 93.43}, "sites": [["Ni", "2a", 0.2276, 0, 0.2961], ["As", "2a", 0.298, 0.699, 0.9623], ["F", "2a", 0.2489, 0.3188, 0.5391]], "relaxed_in": "r²SCAN", "starting_structure": "a calculated one from the Open Quantum Materials Database"}, "ground_state": {"method": "r²SCAN", "program": "our DFT code", "energy_above_hull_meV_per_atom": 349, "magnetic_order": "antiferromagnetic"}, "notes_on_the_results": {"notes": ["The remaining notes are on the crystal's structure and ground state.", "The crystal's relaxation began in space group Pmn2_1 with 6 atoms in the primitive cell, and didn't keep that symmetry.", "Against the structure on which the magnetic orders were first compared, the lowest one's relaxation strains the crystal by up to 5.2% and shifts atoms by up to 0.16 Å.", "Without a U, the gap in r²SCAN of a compound with moments on an open d shell can be several times too narrow."]}, "run_times": {"this_property": ["Our DFT code, r²SCAN single point with density of states (12 atoms, 175 k-points, 1,170-point k-mesh for the density of states, spin-polarised): 58 s on 16 vCPUs (AMD EPYC)."]}}